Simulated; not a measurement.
{"formula": "In2O3", "space_group": "Ia-3", "property": "the electronic and static permittivities, Born charges and optical vibrations at Γ", "method": {"name": "the dielectric response, starting from the crystal as relaxed in r²SCANh", "program": "our DFT code", "run_in": "r²SCANh", "by_quantity": ["birefringence: r²SCANh, of the electrons alone, at long wavelengths; in size", "refractive index: r²SCANh, of the electrons alone, at long wavelengths"], "in_general": "Perturbation theory gives the electronic permittivity and, except in most magnets, the Born charges. Where it can't take the ground state's functional, another stands in. Harmonic vibrations give the ions' part. Against measurements, r²SCAN's electronic permittivity was typically 5% off (HSE06's 2%), at worst 31% high or 66% low, and the top frequency 3%. Across 120 crystals, r²SCAN's static permittivity was typically 4% off below 20, and 21% above. Our DFT code gives the electrons' response and force constants. A repeat uses VASP. Our own scripts take slopes where runs give only forces or Berry phases, impose symmetry and sum rules, find the modes, and apply Gonze and Lee's formulas.", "caveats": ["Our DFT code calculated the response to a field and the vibrations at Γ by perturbation theory in r²SCANh, for the relaxed crystal. The force constants come from a coarser k-mesh than usual, and are corrected by the change that r²SCAN shows between the two. The field's k-mesh was a little too coarse. So the response is corrected by two thirds of the change that r²SCAN shows from that mesh to a converged one, since HSE06's electronic permittivity changed by about that share in our tests."]}, "structure": {"cell": {"a": 10.122}, "sites": [["In", "8a", 0, 0, 0], ["In", "24d", 0.2839, 0, 0.25], ["O", "48e", 0.0954, 0.1401, 0.6321]], "relaxed_in": "r²SCANh", "starting_structure": "a measured one from the Crystallography Open Database"}, "values": {"electronic_permittivity": 4.06, "static_permittivity": 10.2, "refractive_index": 2.015, "birefringence": 0, "lowest_optical_vibration_at_Γ_in_cm⁻¹": 100, "highest_vibration_at_Γ_without_the_longitudinal_shift_in_cm⁻¹": 634, "highest_vibration_at_Γ_with_the_longitudinal_shift_in_cm⁻¹": 634}, "notes_on_the_results": {"notes": ["Our DFT code calculated the response to a field and the vibrations at Γ by perturbation theory in r²SCANh, for the relaxed crystal. The force constants come from a coarser k-mesh than usual, and are corrected by the change that r²SCAN shows between the two. The field's k-mesh was a little too coarse. So the response is corrected by two thirds of the change that r²SCAN shows from that mesh to a converged one, since HSE06's electronic permittivity changed by about that share in our tests. Uncorrected, its mean is 4.01.", "Electronic permittivity ε∞, with the ions held: 4.06. Well below the gap and above the vibrations, the mean gives a refractive index of 2.015.", "Born charges in e, as means over directions: In1 +3.27 (principal values +2.66, +3.57 and +3.57), In2 +3.27 (principal values +3.02, +3.21 and +3.58), O −2.18 (principal values −2.50, −2.04 and −2.00).", "Static permittivity, with the ions free and the cell held: 10.2. Of the 6.12 that the ions add to the mean, 2.59 comes from the vibration at 365 cm⁻¹ (kinetic energy 89% O and 11% In), 1.40 from that at 332 cm⁻¹ (87% O and 13% In) and 1.19 from that at 410 cm⁻¹ (92% O). The lowest vibration that adds 0.1 or more is at 218 cm⁻¹ (92% In), and adds 0.16. The polar vibrations' mean frequency, weighted by what each adds and taken over inverse squares, is 354 cm⁻¹. That leaves out those under 218 cm⁻¹, which together add only 0.07.", "Optical vibrations at Γ, without the longitudinal shift, run from 100 to 634 cm⁻¹, and number 117. The lowest one's kinetic energy is 95% In, and the highest one's 97% O. With the field that a long polar wave brings, the polar vibrations reach 630 cm⁻¹ at most, so the highest frequency is still the 634 of one that isn't polar."]}, "run_times": {"this_calculation": ["Our DFT code, r²SCANh DFPT Γ-point phonons with their ground state (40 atoms, 2×2×2 k-mesh): 12 min on 32 vCPUs (AMD EPYC).", "Our DFT code, r²SCAN DFPT Γ-point phonons with their ground state, 2 runs (40 atoms): 6.1 min (2×2×2 k-mesh) and 24 min (3×3×3 k-mesh) on 16 vCPUs (Intel Xeon).", "Our DFT code, r²SCANh single point (40 atoms, 2×2×2 k-mesh): 35 s on 16 vCPUs (AMD EPYC).", "Our DFT code, r²SCANh DFPT permittivity and Born charges with their ground state (40 atoms, 2×2×2 k-mesh): 3.3 min on 32 vCPUs (Intel Xeon).", "Our DFT code, r²SCAN DFPT permittivity and Born charges with their ground state, 2 runs (40 atoms): 39 s (2×2×2 k-mesh) and 2.7 min (3×3×3 k-mesh, 6×6×6 k-mesh for the field's response in a reduced basis) on 16 vCPUs (AMD EPYC).", "Together these used 17 vCPU-hours."]}}